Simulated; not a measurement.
{"material": "amorphous SiO₂/largely crystalline HfO₂ with an oxide layer of 50% Y and 50% Zr", "family": "dipole layers between amorphous silica and largely crystalline hafnia", "design": {"dopant": "Y", "codopant": "Zr", "share": 50}, "added_cations_1e14_per_cm2": {"Y": 3.63, "Zr": 3.63}, "method": "Learned potentials made this structure. NEP89 quenched the two films, and PET-MAD relaxed them, and then, with every mass set to 25 u, melted the middle of the stack at 5000 K, held it at 3200 K for 4.5 ps, cooled it to 1400 K in 9 ps and then to 100 K, and relaxed it. r²SCAN at 500 eV (PAW, Γ point, dipole correction) then relaxed it for up to 12 steps, towards 0.12 eV/Å. Atoms tagged 0 stayed where the potentials put them, and those tagged 2 moved as one body. The undoped stacks' and crystalline oxides' values were calculated beforehand in the DFT code, with the same PAW files. A threshold shift is the vacuum step of a blank, which is the same stack with a layer of HfO₂, less this stack's.", "check_against_measurements": "This method missed its check: for six elements, differences between mean shifts were 0.32 V off, where 0.25 was allowed and predicting no change gives 0.44. That supports a large change's direction, and not its size. The other quantities are unchecked. Measured with Y alone, in other stacks: −0.14 V for 0.1 nm of its oxide, and −0.22 V for 0.7 nm (Zheng et al., IEEE Transactions on Electron Devices, 2022). No measured shift was compared for Zr.", "limits": "There is no silicon channel, gate metal or fixed charge, and the layer was put at the interface by hand. The potentials have no explicit long-range electrostatics. PET-MAD's energies favour large dipoles more than r²SCAN's do, so it probably exaggerates differences between layers. The slab's free faces can set its gap. The melt's height is fixed by an assumed volume for each oxide, which the added thickness mostly repeats.", "note": "This is one small glass. Its step scatters from glass to glass by 0.6 to 1.2 V, depending on the layer, so only the mean of many is a prediction. A state's shares are as the DFT code divides it among the atoms, and another division would give other shares.", "zero_of_the_shifts": "The blank only adds HfO₂ to HfO₂, which should shift nothing, yet its vacuum step lies 0.26 ± 0.05 V from that of the stack with no layer, for an unknown cause. So the zero of these shifts is unsure by about that much, and those from the blank were mostly more negative than the measured ones.", "threshold_shift_of_all_cells_V": {"mean": -0.286, "standard_error": 0.068, "cells": 128, "mean_from_the_stack_with_no_layer": -0.021}, "r2SCAN": {"vacuum_step_hafnia_less_silica_eV": -0.504, "slab_gap_eV": 4.062, "highest_filled_state_shares": {"O": 0.95, "Si": 0.0, "Hf": 0.04, "Zr": 0.0, "Y": 0.0}, "lowest_empty_state_shares": {"O": 0.32, "Si": 0.02, "Hf": 0.12, "Zr": 0.52, "Y": 0.03}, "threshold_shift_V": -0.762, "largest_force_left_eV_per_angstrom": 0.075, "dopants": {"Y": {"effective_coordination_number": 4.89, "oxygen_bond_angstrom": 2.239, "share_of_its_oxygens_on_Si": 0.58, "share_of_its_oxygens_on_Hf": 0.37}, "Zr": {"effective_coordination_number": 5.25, "oxygen_bond_angstrom": 2.071, "share_of_its_oxygens_on_Si": 0.21, "share_of_its_oxygens_on_Hf": 0.68}}, "Si_O_Si_bridges": 41, "oxygens_on_one_Si": 14, "O_O_bonds": 0}, "structure_from_the_learned_potentials": {"cell_angstrom": [10.5, 10.5, 29.0], "elements": "O O Si O O O O O O Si Si O Si Si Si O O O Si O O O Si O O O Si Si O O Si O O O Si O Si O O Si O O O O O Si O Si O Si Si O O Si Si Si O O O O O Si O O O O Si Si O O O O Hf O O Hf Hf O O Hf O O O Hf O O O O O O O O O Hf O O O Hf Hf O O Hf O Hf O O Hf O Hf O Hf O O O Hf O Hf Hf O O O O O Hf Hf O Hf Hf Hf Hf O O O O O O Hf O O O O Hf O O O O Zr O Y O O O Zr O Y Zr O Y Y O O O Zr O O O", "tags": "0111101110000010111110111110000101101110001000100110001101101110110101012112212111112221121122221122211112222121211112222211211211111122112222221111111111111111111111", "positions_angstrom": [[4.499, 5.243, 7.928], [1.964, 2.468, 9.622], [3.725, 6.056, 14.364], [6.638, 10.357, 13.857], [2.555, 0.372, 11.357], [5.368, 9.921, 7.758], [3.497, 4.408, 14.416], [10.064, 9.497, 11.251], [8.237, 7.846, 10.033], [0.792, 3.009, 8.579], [7.914, 2.068, 6.304], [8.447, 5.785, 8.438], [2.76, 0.124, 5.564], [0.438, 2.083, 5.794], [7.85, 6.305, 9.84], [2.792, 8.955, 5.151], [3.529, 2.541, 18.012], [7.201, 2.603, 18.242], [1.831, 8.307, 14.902], [4.933, 6.536, 15.248], [0.967, 1.983, 12.075], [0.823, 3.657, 5.409], [3.559, 9.595, 11.092], [5.846, 1.157, 9.725], [7.506, 10.007, 11.386], [7.656, 2.95, 10.245], [2.32, 2.022, 11.147], [3.788, 9.513, 7.952], [1.086, 4.467, 7.86], [6.609, 2.054, 5.299], [2.963, 7.455, 5.981], [3.567, 5.925, 10.274], [4.731, 3.863, 5.674], [8.578, 7.791, 12.592], [4.858, 5.27, 9.542], [4.02, 1.155, 5.146], [2.821, 6.59, 11.598], [2.777, 8.252, 11.495], [0.381, 8.387, 14.178], [8.201, 5.135, 6.981], [9.337, 1.757, 5.551], [6.716, 5.608, 6.412], [9.286, 3.223, 12.268], [8.079, 3.522, 7.008], [2.84, 0.066, 7.183], [6.01, 0.874, 8.174], [6.23, 6.111, 9.833], [5.057, 2.26, 5.832], [9.622, 5.495, 6.21], [8.98, 3.706, 10.744], [6.162, 2.505, 10.542], [3.342, 8.028, 7.458], [1.396, 0.926, 5.104], [5.08, 5.308, 6.399], [10.44, 2.555, 13.202], [0.108, 4.229, 15.616], [7.493, 1.018, 7.495], [3.477, 2.822, 11.864], [3.925, 6.285, 12.764], [1.676, 6.366, 5.998], [5.213, 3.762, 10.167], [6.323, 0.064, 12.311], [10.057, 3.284, 9.612], [4.261, 6.503, 5.601], [3.65, 9.579, 9.518], [9.559, 3.091, 16.209], [0.707, 5.04, 6.348], [8.626, 8.783, 11.34], [0.707, 1.94, 7.376], [1.33, 6.15, 11.954], [5.08, 1.998, 7.445], [4.922, 9.865, 11.884], [8.948, 4.679, 22.357], [5.334, 2.248, 19.867], [7.269, 7.862, 18.083], [3.697, 2.092, 23.463], [7.197, 2.093, 23.465], [0.1, 4.993, 18.375], [5.446, 6.041, 23.838], [1.965, 8.898, 18.484], [1.942, 10.204, 20.177], [3.634, 10.358, 18.121], [8.908, 7.512, 19.995], [0.229, 1.104, 19.817], [0.193, 8.815, 22.081], [8.949, 3.237, 23.887], [3.696, 8.815, 22.078], [9.786, 5.558, 15.315], [0.314, 10.434, 18.125], [3.7, 6.093, 21.879], [5.354, 10.235, 20.192], [0.171, 7.871, 18.241], [7.191, 8.814, 22.08], [8.941, 9.927, 22.364], [7.194, 6.095, 21.879], [8.942, 0.793, 23.837], [1.952, 2.286, 20.028], [0.152, 6.446, 19.779], [5.444, 9.931, 22.367], [7.201, 3.564, 22.071], [1.946, 3.234, 23.881], [1.835, 3.839, 18.661], [5.526, 7.492, 19.955], [5.448, 3.765, 18.446], [8.828, 4.937, 20.188], [0.197, 6.095, 21.878], [5.449, 4.681, 22.356], [5.445, 0.796, 23.844], [0.193, 7.338, 23.467], [9.077, 10.202, 20.185], [3.695, 7.339, 23.467], [4.296, 1.844, 14.775], [8.941, 8.483, 23.892], [5.524, 4.983, 20.142], [8.926, 3.681, 18.546], [1.88, 5.007, 20.277], [7.221, 6.383, 19.679], [0.195, 2.092, 23.461], [1.944, 6.039, 23.834], [3.699, 3.563, 22.069], [1.945, 0.792, 23.834], [0.193, 0.844, 21.878], [3.728, 7.837, 18.269], [7.144, 1.202, 19.777], [7.191, 7.339, 23.468], [7.652, 7.441, 15.199], [3.32, 3.121, 16.044], [1.944, 9.926, 22.362], [10.461, 1.165, 16.413], [3.73, 6.419, 19.767], [1.942, 7.478, 19.985], [8.966, 2.246, 20.007], [0.191, 2.416, 18.199], [10.187, 1.224, 14.111], [3.702, 0.844, 21.88], [1.944, 8.482, 23.89], [3.643, 1.108, 19.724], [5.189, 3.879, 16.454], [7.192, 0.845, 21.881], [0.197, 3.564, 22.067], [5.442, 8.486, 23.896], [1.948, 4.678, 22.356], [8.945, 6.041, 23.836], [5.447, 3.239, 23.882], [2.306, 6.759, 14.796], [8.652, 5.307, 10.907], [8.96, 9.044, 18.482], [1.554, 4.139, 16.448], [0.811, 10.127, 12.788], [7.21, 10.335, 18.384], [1.995, 8.914, 16.387], [5.565, 9.433, 16.391], [7.334, 9.262, 15.442], [6.355, 4.278, 13.77], [6.752, 5.496, 15.604], [4.867, 3.179, 13.375], [0.577, 3.728, 14.095], [10.097, 6.496, 13.314], [3.681, 10.395, 15.789], [1.903, 1.407, 15.99], [7.235, 5.098, 18.018], [6.084, 1.787, 12.066], [5.492, 8.997, 18.487], [2.688, 9.426, 14.05], [3.581, 4.99, 18.37], [9.012, 10.113, 16.333]]}, "structure_after_r2SCAN": {"cell_angstrom": [10.5, 10.5, 29.0], "elements": "O O Si O O O O O O Si Si O Si Si Si O O O Si O O O Si O O O Si Si O O Si O O O Si O Si O O Si O O O O O Si O Si O Si Si O O Si Si Si O O O O O Si O O O O Si Si O O O O Hf O O Hf Hf O O Hf O O O Hf O O O O O O O O O Hf O O O Hf Hf O O Hf O Hf O O Hf O Hf O Hf O O O Hf O Hf Hf O O O O O Hf Hf O Hf Hf Hf Hf O O O O O O Hf O O O O Hf O O O O Zr O Y O O O Zr O Y Zr O Y Y O O O Zr O O O", "tags": "0111101110000010111110111110000101101110001000100110001101101110110101012112212111112221121122221122211112222121211112222211211211111122112222221111111111111111111111", "positions_angstrom": [[4.499, 5.243, 7.928], [1.914, 2.489, 9.654], [3.405, 6.108, 14.329], [6.412, 10.513, 13.888], [2.338, 0.372, 11.316], [5.368, 9.921, 7.758], [3.185, 4.457, 14.36], [9.831, 9.537, 11.254], [8.096, 7.885, 9.972], [0.792, 3.009, 8.579], [7.914, 2.068, 6.304], [8.447, 5.785, 8.438], [2.76, 0.124, 5.564], [0.438, 2.083, 5.794], [7.798, 6.319, 9.818], [2.792, 8.955, 5.151], [3.083, 2.74, 18.03], [6.764, 2.811, 18.26], [1.486, 8.36, 14.888], [4.553, 6.606, 15.278], [0.862, 2.053, 12.133], [0.823, 3.657, 5.409], [3.398, 9.636, 11.078], [5.815, 1.177, 9.719], [7.278, 9.984, 11.421], [7.522, 3.054, 10.155], [2.198, 2.03, 11.187], [3.788, 9.513, 7.952], [1.086, 4.467, 7.86], [6.609, 2.054, 5.299], [2.963, 7.455, 5.981], [3.509, 5.978, 10.242], [4.731, 3.863, 5.674], [8.365, 7.717, 12.51], [4.794, 5.281, 9.544], [4.02, 1.155, 5.146], [2.681, 6.623, 11.527], [2.63, 8.281, 11.435], [0.078, 8.441, 14.093], [8.201, 5.135, 6.981], [9.337, 1.757, 5.551], [6.716, 5.608, 6.412], [9.118, 3.181, 12.168], [8.079, 3.522, 7.008], [2.84, 0.066, 7.183], [6.01, 0.874, 8.174], [6.191, 6.068, 9.836], [5.057, 2.26, 5.832], [9.622, 5.495, 6.21], [8.894, 3.722, 10.656], [6.057, 2.549, 10.529], [3.342, 8.028, 7.458], [1.396, 0.926, 5.104], [5.08, 5.308, 6.399], [10.239, 2.606, 13.182], [-0.259, 4.357, 15.561], [7.493, 1.018, 7.495], [3.379, 2.783, 11.902], [3.714, 6.347, 12.756], [1.676, 6.366, 5.998], [5.059, 3.766, 10.164], [6.134, 0.143, 12.327], [9.995, 3.274, 9.555], [4.261, 6.503, 5.601], [3.616, 9.626, 9.515], [9.187, 3.222, 16.109], [0.707, 5.04, 6.348], [8.414, 8.782, 11.324], [0.707, 1.94, 7.376], [1.188, 6.151, 11.814], [5.08, 1.998, 7.445], [4.706, 9.981, 11.934], [8.483, 4.934, 22.367], [4.883, 2.472, 19.874], [6.83, 8.075, 18.079], [3.232, 2.348, 23.472], [6.732, 2.348, 23.474], [-0.348, 5.196, 18.369], [4.981, 6.297, 23.847], [1.512, 9.093, 18.502], [1.493, 10.431, 20.192], [3.185, 10.547, 18.134], [8.45, 7.744, 20.018], [-0.216, 1.326, 19.825], [-0.272, 9.071, 22.091], [8.484, 3.492, 23.896], [3.231, 9.07, 22.088], [9.46, 5.696, 15.211], [-0.095, 10.63, 18.147], [3.236, 6.348, 21.889], [4.9, 10.471, 20.199], [-0.287, 8.071, 18.263], [6.726, 9.069, 22.089], [8.476, 10.183, 22.374], [6.73, 6.35, 21.889], [8.477, 1.048, 23.846], [1.495, 2.515, 20.028], [-0.301, 6.655, 19.783], [4.979, 10.187, 22.377], [6.736, 3.82, 22.08], [1.481, 3.49, 23.89], [1.394, 4.049, 18.655], [5.08, 7.724, 19.97], [5.002, 3.971, 18.46], [8.376, 5.176, 20.193], [-0.268, 6.351, 21.887], [4.984, 4.936, 22.365], [4.98, 1.052, 23.853], [-0.272, 7.594, 23.477], [8.61, 10.446, 20.19], [3.23, 7.594, 23.477], [3.954, 1.922, 14.862], [8.476, 8.738, 23.901], [5.075, 5.218, 20.143], [8.477, 3.899, 18.582], [1.418, 5.235, 20.27], [6.767, 6.614, 19.684], [-0.27, 2.347, 23.471], [1.479, 6.295, 23.843], [3.234, 3.819, 22.079], [1.48, 1.048, 23.844], [-0.272, 1.1, 21.888], [3.28, 8.034, 18.288], [6.698, 1.415, 19.78], [6.726, 7.594, 23.478], [7.214, 7.636, 15.201], [2.934, 3.25, 16.046], [1.479, 10.182, 22.372], [10.062, 1.32, 16.418], [3.278, 6.63, 19.773], [1.485, 7.703, 20.001], [8.521, 2.481, 20.031], [-0.276, 2.617, 18.189], [9.941, 1.291, 14.083], [3.238, 1.1, 21.89], [1.48, 8.737, 23.9], [3.19, 1.326, 19.731], [4.782, 4.014, 16.463], [6.727, 1.1, 21.89], [-0.268, 3.82, 22.077], [4.977, 8.741, 23.906], [1.484, 4.934, 22.365], [8.48, 6.297, 23.845], [4.982, 3.494, 23.892], [1.963, 6.81, 14.714], [8.632, 5.333, 10.876], [8.515, 9.252, 18.516], [1.161, 4.295, 16.43], [0.572, 10.193, 12.773], [6.755, 10.551, 18.375], [1.564, 8.977, 16.378], [5.106, 9.577, 16.414], [6.919, 9.436, 15.544], [6.099, 4.351, 13.839], [6.422, 5.663, 15.617], [4.67, 3.186, 13.47], [0.276, 3.847, 14.054], [9.947, 6.493, 13.186], [3.244, 10.513, 15.82], [1.508, 1.54, 16.016], [6.8, 5.307, 18.021], [5.973, 1.86, 12.058], [5.035, 9.211, 18.509], [2.374, 9.48, 14.063], [3.138, 5.193, 18.379], [8.615, 10.287, 16.381]]}, "run_times": ["melt and quench of 2 cells with the learned potential PET-MAD, 64 runs (166 atoms): 2,063 to 6,118 s each on 4 vCPUs (AMD EPYC, Intel Xeon).", "r²SCAN relaxation, 128 runs (166 atoms): 125 to 1,102 s each on 16 vCPUs (AMD EPYC, Intel Xeon).", "HSE06 single point, 4 runs (166 atoms): 423 to 1,475 s each on 16 vCPUs (AMD EPYC, Intel Xeon)."]}